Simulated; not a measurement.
{"formula": "MnAsSe4", "space_group": "C2/m", "property": "magnetic ground state among collinear orders", "method": {"name": "r²SCAN+rVV10", "program": "dft", "known_error": "On metals of V to Ni other than oxides and halides in our tests, it told rightly whether a magnet has a net moment or is an antiferromagnet in 82 of 96, made strong magnets' net moments 14% too large on average, and gave moments to 13 of 22 that have no magnetic order. Its competing phases and elements may have used one too. Put on one zero, their energies agreed within 0.13 meV per atom in nine of ten, but about one magnetic run in fifty ended in another state."}, "notes": ["The moments are spins alone, and a site's is that within a sphere whose radius is about 0.4 of its atom's shortest bond.", "A label such as Se1 counts that element's sites, in the structure's order.", "Moments that are too large can reverse the polarisation's sign, as they do in iron.", "In our tests, without rVV10, r²SCAN made most magnetic metals' net moments too large, a few by over half. A weak moment can be several times too large, and even a large one may not be real.", "Without a U, r²SCAN+rVV10 can turn an insulating sulfide or selenide with moments into a metal, as r²SCAN did GaV₄S₈ in our tests, though most such metals had no gap in HSE06 either."], "caution": "Some of these results are doubtful; see the notes after them.", "structure": {"cell": {"a": 12.025, "b": 3.58, "c": 6.277, "beta": 99.12}, "sites": [["Mn", "2a", 0, 0, 0], ["As", "2d", 0, 0.5, 0.5], ["Se", "4i", 0.124, 0, 0.3515], ["Se", "4i", 0.3813, 0, 0.1194]], "relaxed_in": "r²SCAN+rVV10", "starting_structure": "a calculated one from the Alexandria database"}, "values": {"magnetic_order": "ferromagnetic", "kind_of_order_is_decided_in_this_method": true, "net_moment_μB_per_formula_unit": 2.41, "magnetisation_T": 0.21, "site_moments_μB": {"Mn": 3.05, "Se1": -0.12, "Se2": -0.14}, "spin_polarisation_at_fermi_level_percent": -28, "list_of_orders": [{"order": "parallel spins", "energy_meV_per_magnetic_atom": 0}, {"order": "spins opposed in none of the Mn–Mn pairs at 3.58 Å and 2/3 at 6.27 Å", "energy_meV_per_magnetic_atom": 5.3}, {"order": "spins opposed in none of the Mn–Mn pairs at 3.58 Å and 1/6 at 6.27 Å", "energy_meV_per_magnetic_atom": 28}, {"order": "spins opposed in half of the Mn–Mn pairs at 3.58 Å and 1/6 at 6.27 Å", "energy_meV_per_magnetic_atom": 33}, {"order": "spins opposed in all of the Mn–Mn pairs at 3.58 Å and 1/3 at 6.27 Å", "energy_meV_per_magnetic_atom": 69}]}, "ground_state": {"method": "r²SCAN+rVV10", "program": "dft", "energy_above_hull_meV_per_atom": 46}, "notes_on_the_results": {"notes": ["By their coarse meshes of k-points, the list's energies can be several meV off.", "The polarisation is averaged over about 0.1 eV, and is negative since it favours the minority spin.", "This is the lowest state found from 12 collinear starts. The list's distances and energies, per Mn, are from rougher runs with fewer k-points, on the structure relaxed from parallel spins. With the two compared states relaxed and with the full k-points, the best other state lies 5.4 meV per Mn higher. The list leaves out further states, from +49 up."]}}